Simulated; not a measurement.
{"formula": "TiSn2O4", "space_group": "P4_2/mbc", "property": "core-level shift in X-ray photoemission", "of": {"line": "Ti 2p", "reference": "titanium, in space group 194"}, "method": {"name": "r²SCAN without spin–orbit coupling, with a core electron taken out of one atom in a supercell of 56 atoms, and the valence electrons relaxed (ΔSCF). Our own script subtracts the reference crystal's result", "program": "VASP 6.6.1, with our DFT code and pydefect 0.10.1 for a charged supercell's images", "known_error": "In our tests on 16 lines of oxides with a gap, 11 shifts were 0.4 to 1.5 eV above the measured ones, by 1.1 on average, and the others, which were Ti's and those of the narrow-gap Bi₂O₂Se, were up to 0.8 below them."}, "notes": ["The hole leaves the supercell charged. The screening part includes a correction of +0.34 eV for its periodic images, with the electrons' permittivity of 6.4 to 6.7 that our DFT code gives in r²SCAN.", "Counted from the valence band's top, as the known error's measurements of such crystals are too, a shift tells as much of that top as of the atom's charge. Counted from the Fermi level, as most spectra are, the line would lie higher by up to that top's real distance from the conduction band. The top is r²SCAN's, whose error differs between kinds of state, so a small shift between two crystals with unlike tops may be the functional's.", "A positive shift is a higher binding energy than the reference's. The initial-state part is from the level's depth in the ground state, and the screening part is positive where the hole is screened less well than in the reference. Satellites, vibrations and surfaces are left out.", "The level's depth is from the crystal's own cell, and the screening part from two runs of the supercell with the same settings, with the hole and without. There the hole's atom is a species of its own, and the others may have softer PAW files.", "The reference was calculated at its measured structure.", "The remaining notes are on the crystal's structure and ground state.", "The gap in r²SCAN is typically 20 to 30% too narrow, by our tests."], "structure": {"cell": {"a": 8.535, "c": 5.922}, "sites": [["Ti", "4d", 0, 0.5, 0.25], ["Sn", "8h", 0.148, 0.1633, 0], ["O", "8g", 0.3366, 0.8366, 0.25], ["O", "8h", 0.0979, 0.6191, 0]], "relaxed_in": "r²SCAN", "starting_structure": "a calculated one from the Materials Project"}, "values": {"binding_energy_from_the_valence_band_top_eV": 456.34, "binding_energy_shift_eV": 2.54, "initial_state_part_eV": 1.47, "screening_part_eV": 1.07, "counted_from": "the valence band's top", "reference_counted_from": "the Fermi level"}, "ground_state": {"method": "r²SCAN", "program": "our DFT code", "energy_above_hull_meV_per_atom": 23, "magnetic_order": "none"}, "run_times": {"this_property": ["Our DFT code, r²SCAN DFPT permittivity and Born charges with their ground state (28 atoms, 54 k-points, 54-point k-mesh for the density and further k-points of its own for the field's response): 76 s on 16 vCPUs (AMD EPYC).", "pydefect, image-charge correction: 2 s on 4 vCPUs (AMD EPYC).", "Its runs, timed or not, include those on its reference."]}}